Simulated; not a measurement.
{"formula": "CrAsSe", "space_group": "P2_13", "property": "Bader charges", "method": {"name": "r²SCAN, with Bader's analysis of the density", "program": "our DFT code", "known_error": "In our tests on over 100 crystals, our DFT code's and VASP's mean charges of an element differed by 0.01 e in the median, and by about 0.3 e at most, in perchlorates, where our DFT code's match a calculation with all the electrons."}, "notes": ["A Bader charge is not an oxidation state: in a salt it's usually smaller, and in an alloy it also counts how the atoms share the space.", "Our own script averages the atoms' charges, and gives any maximum of the density on a bond between two like atoms of a non-metal or metalloid to those atoms.", "The remaining notes are on the crystal's structure and ground state.", "r²SCAN can choose the wrong magnetic order, or give one to a crystal that really has none."], "caution": "The crystal's structure or ground state is in some doubt; see the notes after the results.", "structure": {"cell": {"a": 6.126}, "sites": [["Cr", "4a", 0.0024, 0.0024, 0.0024], ["As", "4a", 0.6161, 0.6161, 0.6161], ["Se", "4a", 0.3875, 0.3875, 0.3875]], "relaxed_in": "r²SCAN", "starting_structure": "a calculated one from the Alexandria database"}, "values": {"mean_charges_e": {"Cr": 1.12, "As": -0.42, "Se": -0.7}, "mean_basin_volumes_Å3": {"Cr": 11.4, "As": 22.4, "Se": 23.7}}, "ground_state": {"method": "r²SCAN", "program": "our DFT code", "energy_above_hull_meV_per_atom": 39, "magnetic_order": "ferromagnetic"}, "notes_on_the_results": {"notes": ["The remaining notes are on the crystal's structure and ground state.", "Without a U, the gap in r²SCAN of a compound with moments on an open d shell can be several times too narrow."]}, "run_times": {"this_property": ["Our DFT code, r²SCAN single point with Bader charges (12 atoms, 250 k-points, spin-polarised): 78 s on 4 vCPUs (AMD EPYC)."]}}